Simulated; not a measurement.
{"formula": "LiBiMgF6", "space_group": "P-31c", "property": "orbital make-up of the electronic states", "method": {"name": "r²SCAN, with Löwdin's projections of the states", "program": "our DFT code", "known_error": "In our tests on 61 crystals, our DFT code and VASP agreed within 0.05 eV on a centre and 1 point on a share nine times in ten, but another choice of orbitals often changes a share by 10 to 60% of itself, and typically moves a centre by 0.1 eV, or by 0.3 for an early metal's d and 0.7 for a metal's p."}, "notes": ["Our DFT code projects the states on free atoms' orbitals, made orthogonal by Löwdin's method, and our own script averages over energy, so counts and shares are approximate.", "A shell's centre is the mean energy of the middle 80% of its filled states, over all its element's atoms, and its marks are the means around their 10% and 90% points. Its count includes its share of the bonds, so a formally empty shell has one too.", "What a shell has below the lowest energy that is counted, as in the 2s bands of N, O and F, is left out, so its count can be short.", "Energies are from the valence-band top, and states are counted down to −12 eV, or −17 for Bi 6s. A shell may have gaps between its marks, so its centre is a mean and needn't be a level. Weight in a distant band can pull a mark far out, and the centre too.", "The shares of the highest filled and the lowest empty state are means over any states that are degenerate with them. Those within 0.3 eV can differ, since a flatter band nearby can outweigh that state.", "The rest of the states lies in shells that aren't named, such as most elements' outer s, or in no orbital, as between the atoms. Most metals' empty p shells aren't projected on, so their neighbours' counts and shares take in part of that weight.", "These states are calculated without spin–orbit coupling, which would split Bi 6p.", "The remaining notes are on the crystal's structure and ground state.", "Without spin–orbit coupling, the gap in r²SCAN of a compound of Pb, Bi or Po can be far wider than the real one, as it is in PbTe and Bi₂Te₃.", "With spin–orbit coupling a gap in r²SCAN is usually too narrow, so it needn't be nearer the real one than the gap without."], "values": {"filled_shells": {"Bi 6s": {"electrons_per_atom": 1.9, "centre_eV": -7.01, "lower_mark_eV": -8.9, "upper_mark_eV": -0.3}, "Bi 6p": {"electrons_per_atom": 0.9, "centre_eV": -4.04, "lower_mark_eV": -4.6, "upper_mark_eV": -3.0}, "F 2p": {"electrons_per_atom": 5.7, "centre_eV": -2.69, "lower_mark_eV": -4.2, "upper_mark_eV": -1.6}}, "shares_within_0.3_eV_of_the_valence_band_top_percent": {"F 2p": 74, "Bi 6s": 24, "the rest": 2}, "shares_within_0.3_eV_of_the_conduction_band_bottom_percent": {"Bi 6p": 70, "F 2p": 13, "the rest": 16}, "shares_of_the_highest_filled_state_percent": {"F 2p": 74, "Bi 6s": 25, "the rest": 1}, "shares_of_the_lowest_empty_state_percent": {"Bi 6p": 65, "F 2p": 12, "the rest": 23}}, "structure": {"cell": {"a": 5.147, "c": 9.881}, "sites": [["Li", "2c", "1/3", "2/3", 0.25], ["Bi", "2b", 0, 0, 0], ["Mg", "2d", "2/3", "1/3", 0.25], ["F", "12i", 0.0052, 0.3584, 0.6383]], "relaxed_in": "r²SCAN", "starting_structure": "a calculated one from the Alexandria database"}, "ground_state": {"method": "r²SCAN", "program": "our DFT code", "energy_above_hull_meV_per_atom": 24, "magnetic_order": "none"}, "run_times": {"this_property": ["Our DFT code, r²SCAN single point with density of states (18 atoms, 108 k-points, 1,014-point k-mesh for the density of states): 16 s on 16 vCPUs (Intel Xeon)."]}}